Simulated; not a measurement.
{"subject": "Diffusion of one Si adatom on bare GaN(10-10)", "series": ["Adatoms on bare GaN(10-10), in which the adatom changes", "Si adatoms on bare faces of compounds and semiconductors, in which the substrate changes"], "substrate": "The cell has Ga₄₈N₄₈ and one adatom, in 10.85 × 10.35 Å at 118°, and is 24.6 Å high. The slab was cut from the bulk crystal, with 4 bilayers and a bare, relaxed back. The lowest 2 are held. Its lattice constants are r²SCAN+rVV10's. The clean slab was relaxed in each semilocal method, also from one random shake, which found nothing lower by over 0.02 eV.", "method": {"r²SCAN+rVV10": "Plane-wave PAW in the DFT code, with a cutoff of 510 eV (the middle of a smooth one), 2 × 2 k-points centred on Γ, Gaussian smearing of 0.01 eV extrapolated to zero, and a dipole correction. Spin is collinear, with a free moment. Each site and saddle is converged to 0.03 eV/Å on DFT's own forces, and each saddle's DFT curvature along its path is negative or nearly zero, unless a doubt says otherwise. Forces had an SCF tolerance of 1e-6 eV an atom, which is looser than the default. Each energy had the default, and the program's search for lower electronic states.", "rev-vdW-DF2": "Converged in the same way in the same cell, with a cutoff of 510 eV. Its points began at r²SCAN+rVV10's, and it had no search of its own for other sites or paths.", "PBEsol": "Converged in the same way in the same cell, with a cutoff of 510 eV. Its points began at r²SCAN+rVV10's, and it had no search of its own for other sites or paths.", "HSE06+D3(BJ)": "Single points on r²SCAN+rVV10's structures, at 510 eV, with the search for lower electronic states. D3 has its published weights, under which its coefficients can jump along a path, so the barriers are HSE06's without it. Only each route's highest saddle was repeated.", "search": "The learned potential PET-MAD-S v1.6.0 and then PET-OMat-S v1.0.0, corrected to this case's 54 r²SCAN+rVV10 points, proposed the structures. From 18 unlike places it found 2 sites and traced 5 paths between sites. Exchange with the surface's atoms isn't covered. Every energy here is DFT's, but which sites a saddle joins, and the stability of each point in other directions, rest on that corrected potential. Further rounds let routes stop at minima beneath the surface that lie above the lowest site, but DFT converged no lower route, so the sites and routes are the earlier rounds'.", "left_out": "The energies have no zero-point or thermal part, and no spin–orbit coupling. The cell is neutral, and the surface has no defects but those named."}, "known_errors": ["Against 87 measured barriers on flat faces, mostly of metals, r²SCAN+rVV10's median error is 26% (0.08 eV), more often too high than too low, which misses our mark of 20%. Between cases that share an adatom or a substrate and differ by over 0.1 eV, it has the right order in 169 of 186 pairs, with a mean error of 47% of the mean difference. The measurements have errors too, and those of different laboratories sometimes differ severalfold. Only 9 of them aren't on metals (Ge(001), Si(001), TiO2(110), graphene), and there the median error is 31% (0.09 eV), or 26% in PBEsol.", "Against 26 measured adsorption energies of metal atoms, nearly all on metals, r²SCAN+rVV10's median error is 26% (0.53 eV; always guessing the measured median gives 15%), and it binds too strongly in 21. That misses our mark of 10%.", "A harder search from other starts, begun on another potential, was made for 19 random cases of this sort (4 slower ones, on the less symmetric faces above all, had not ended, and may do worse). It changed 1 of 18 barriers by over 0.03 eV (+0.12 eV), and 3 more had a value in only one of the searches. Rearranged structures are only met by chance, and it met one over 0.1 eV below the usual search's lowest in 4 of those cases. In one its lowest site was 0.1 eV (3%) lower.", "Thicker or wider slabs of this sort weren't tried with an adatom."], "meanings": "An adsorption energy is from the clean slab and the free atom, and is negative where the atom binds. A barrier for hopping is the highest saddle on the lowest route that was found from the adatom's lowest site to a copy of it, less that site's energy. A structure counts as rearranged, and not as a site, if an atom of the slab has left its place, or if the adatom lies over 2 Å below where it would touch the slab from above (by covalent radii).", "doubts": ["Some of these results are doubtful; see the notes after them."], "energies_eV": {"barrier for hopping, in the easiest direction": {"r²SCAN+rVV10": 0.467, "rev-vdW-DF2": 0.412, "PBEsol": 0.298, "HSE06": 0.514}, "barrier for hopping, in any other direction": {"r²SCAN+rVV10": 2.079, "rev-vdW-DF2": 2.085, "PBEsol": 1.882, "HSE06": 2.224}, "adsorption energy": {"r²SCAN+rVV10": -3.587, "rev-vdW-DF2": -3.672, "PBEsol": -3.684, "HSE06+D3(BJ)": -3.699}, "adsorption energy in the rearranged structure": {"r²SCAN+rVV10": -5.789}}, "agreement_between_methods": ["The barrier for hopping spans 0.216 eV among these 4 methods, or 51% of their mean size.", "The adsorption energy spans 0.112 eV among these 4 methods, or 3% of their mean size.", "They agree on the sign of each energy that more than one of them gives."], "rates_per_second": {"about": "At 25, 100, 250 and 400 °C, for crossing one copy of that saddle from the site that its barrier counts from, by transition-state theory with no tunnelling or recrossing. Every method takes r²SCAN+rVV10's prefactors, which treat the adatom alone, on a held slab, as a quantum harmonic oscillator. The prefactors haven't been checked against measurements, and an error of 0.1 eV in a barrier changes a rate 49-fold at 25 °C and 5.6-fold at 400 °C.", "hopping, in the easiest direction": {"prefactor": "4.0e12, 3.8e12, 3.6e12, 3.6e12 (assumed to be that for hopping in any other direction, so these rates may be tenfold off or more)", "r²SCAN+rVV10": "5.1e4, 1.9e6, 1.1e8, 1.1e9", "rev-vdW-DF2": "4.3e5, 1.0e7, 3.9e8, 2.9e9", "PBEsol": "3.7e7, 3.6e8, 4.9e9, 2.1e10", "HSE06": "8.2e3, 4.3e5, 4.0e7, 5.0e8", "fastest_over_slowest": "4.5e3, 8.3e2, 1.2e2, 41"}, "hopping, in any other direction": {"prefactor": "4.0e12, 3.8e12, 3.6e12, 3.6e12 (from vibrations of 1.9, 7.6 and 14.7 THz at the site, and 6.5 and 9.8 THz across the saddle)", "r²SCAN+rVV10": "2.9e-23, 3.2e-16, 3.4e-8, 9.7e-4", "rev-vdW-DF2": "2.3e-23, 2.6e-16, 3.0e-8, 8.7e-4", "PBEsol": "6.1e-20, 1.4e-13, 2.7e-6, 2.9e-2", "HSE06": "1.0e-25, 3.5e-18, 1.4e-9, 7.9e-5", "fastest_over_slowest": "6.0e5, 4.2e4, 2.0e3, 3.6e2"}}, "routes_in_r²SCAN+rVV10": {"barrier for hopping, in the easiest direction": "The route runs along [1-210]. On the corrected potential the route has 1 move, of 3.2 Å, and advances by (2.8, 1.5) Å.", "barrier for hopping, in any other direction": "The route runs across [1-210]. On the corrected potential the route has 2 moves, of 1.3 and 3.9 Å, and advances by (-2.5, 4.5) Å."}, "sites_and_saddles_in_r²SCAN+rVV10": {"lowest site": {"nearest_neighbours_A": "1 N at 1.72, 1 Ga at 2.41", "height_over_the_clean_slab's_outermost_atom_A": 1.69, "most_displaced_atom_of_the_slab": "Ga, by 0.66 Å", "adatom's_Bader_charge_e": 1.05, "adatom's_Hirshfeld_moment_muB": 0.0, "highest_filled_and_lowest_empty_level_at_the_sampled_k_points_from_the_vacuum_eV": {"r²SCAN+rVV10": [-4.87, -3.95], "HSE06+D3(BJ)": [-5.09, -3.54]}, "atoms_around_the_adatom_A": "Si 0.00 0.00 0.00; N -0.17 0.32 -1.68; Ga 0.93 -1.71 -1.43; Ga 0.99 1.55 -2.56; Ga -1.84 0.01 -2.56; N 2.65 1.72 -1.69; N -2.88 -1.29 -1.69; N 2.49 -1.32 -2.57; N -0.25 -2.81 -2.57; Ga 3.51 0.13 -1.94; Ga -2.02 -2.87 -1.94; Ga -1.74 3.20 -1.96; N 0.05 3.25 -2.59; N -2.75 1.72 -2.59"}, "saddle of the hop in the easiest direction": {"energy_over_the_lowest_site_eV": 0.467, "nearest_neighbours_A": "1 N at 1.94, 1 N at 2.00, 1 Ga at 2.62, 1 Ga at 2.69, 1 Ga at 2.77", "height_over_the_clean_slab's_outermost_atom_A": 1.4, "most_displaced_atom_of_the_slab": "Ga, by 0.40 Å", "adatom's_Bader_charge_e": 1.06, "adatom's_Hirshfeld_moment_muB": -0.03, "highest_filled_and_lowest_empty_level_at_the_sampled_k_points_from_the_vacuum_eV": {"r²SCAN+rVV10": [-4.74, -4.17], "HSE06+D3(BJ)": [-4.8, -3.8]}, "adatom's_rough_share_of_the_motion_along_the_path": 0.37, "atoms_around_the_adatom_A": "Si 0.00 0.00 0.00; N -1.23 -0.56 -1.38; N 1.24 0.77 -1.36; Ga -0.31 0.68 -2.51; Ga -0.33 -2.32 -1.32; Ga 2.22 -0.91 -1.40; N 1.26 -2.21 -2.43; N -1.22 2.37 -2.34; Ga -3.02 -0.86 -2.14; Ga 2.46 2.12 -2.13; Ga -3.00 2.33 -1.66; Ga -0.22 3.85 -1.66"}, "saddle of the hop in another direction": {"energy_over_the_lowest_site_eV": 2.079, "nearest_neighbours_A": "1 Ga at 2.25, 1 Ga at 2.49", "height_over_the_clean_slab's_outermost_atom_A": 1.53, "most_displaced_atom_of_the_slab": "Ga, by 0.30 Å", "adatom's_Bader_charge_e": 0.38, "adatom's_Hirshfeld_moment_muB": 0.0, "highest_filled_and_lowest_empty_level_at_the_sampled_k_points_from_the_vacuum_eV": {"r²SCAN+rVV10": [-5.0, -3.94], "HSE06+D3(BJ)": [-5.27, -3.52]}, "adatom's_rough_share_of_the_motion_along_the_path": 0.79, "atoms_around_the_adatom_A": "Si 0.00 0.00 0.00; Ga -1.19 -0.89 -1.68; Ga 1.68 0.93 -1.58; N 0.65 -0.57 -2.38; N -1.84 0.90 -1.51; N 0.80 2.55 -1.62; Ga -0.86 2.25 -2.40; Ga 1.60 -2.28 -2.32; N 0.48 -3.59 -1.56; N -2.21 -2.20 -2.51; N 3.30 -2.10 -1.52"}, "other site 1": {"energy_over_the_lowest_site_eV": 0.078, "nearest_neighbours_A": "1 N at 1.81, 1 Ga at 2.59", "height_over_the_clean_slab's_outermost_atom_A": 1.62, "most_displaced_atom_of_the_slab": "Ga, by 0.50 Å", "adatom's_Bader_charge_e": 0.73, "adatom's_Hirshfeld_moment_muB": 0.0, "highest_filled_and_lowest_empty_level_at_the_sampled_k_points_from_the_vacuum_eV": {"r²SCAN+rVV10": [-4.9, -4.02]}, "atoms_around_the_adatom_A": "Si 0.00 0.00 0.00; N 0.46 -0.84 -1.54; Ga -1.03 1.91 -1.41; Ga -1.30 -1.09 -2.52; Ga 1.62 0.49 -2.52; Ga 1.35 -2.49 -1.83; N -2.15 0.61 -2.54; N 0.66 2.13 -2.53; N -2.29 -2.41 -1.62; N 3.27 0.61 -1.62"}, "rearranged structure": {"energy_over_the_lowest_site_eV": -2.202, "nearest_neighbours_A": "1 N at 1.69, 1 N at 1.73, 1 N at 1.80, 1 N at 1.81", "height_over_the_clean_slab's_outermost_atom_A": -0.96, "most_displaced_atom_of_the_slab": "Ga, by 3.10 Å, with its neighbours 1 N at 2.12, 1 Ga at 2.62 Å", "adatom's_Bader_charge_e": 3.16, "adatom's_Hirshfeld_moment_muB": 0.0, "highest_filled_and_lowest_empty_level_at_the_sampled_k_points_from_the_vacuum_eV": {"r²SCAN+rVV10": [-4.74, -4.22]}, "atoms_around_the_adatom_A": "Si 0.00 0.00 0.00; N 1.52 0.22 0.72; N -1.00 -1.19 0.75; N 0.26 -0.49 -1.71; N -0.89 1.58 0.03; Ga -0.19 -2.86 0.68; Ga 1.25 -2.24 -1.75; Ga 1.39 0.79 -2.68; Ga -1.43 -0.75 -2.67; Ga 2.78 1.49 0.06; Ga -2.79 -1.50 0.12; Ga 0.11 3.10 0.71; Ga -1.27 2.31 -1.85; Ga -2.70 1.63 0.69; Ga 1.53 0.28 2.84; N 1.58 -2.83 0.08; Ga 2.61 -1.53 1.28; N 0.45 2.49 -2.69; N -2.51 -2.06 -1.78; N 3.08 0.97 -1.81; N -2.35 0.97 -2.69; N 1.88 3.22 0.06; N -3.75 0.18 0.08"}}, "clean_surface": {"band_edges_on_a_Γ_centred_2x2_mesh_from_the_vacuum_eV": {"r²SCAN+rVV10": [-5.87, -3.9], "HSE06+D3(BJ)": [-6.27, -3.46]}, "the_same_at_the_k_points_of_the_adatom's_runs,_which_can_miss_the_edges": {"r²SCAN+rVV10": [-5.87, -3.91], "HSE06+D3(BJ)": [-6.27, -3.46]}}, "free_atom": {"moment_muB": {"r²SCAN+rVV10": 2.0, "rev-vdW-DF2": 2.0, "PBEsol": 2.0, "HSE06+D3(BJ)": 2.0}}, "notes_on_the_results": {"doubts": ["r²SCAN+rVV10 converged on a lower minimum than the one given, which the search's last paths don't include, so it may have missed a lower site.", "The search met a structure in which the atom has gone beneath the surface, or displaced or reacted with its atoms, and which is 2.20 eV lower in r²SCAN+rVV10. So any barriers are those of a metastable adatom, and the barrier to that structure, which wasn't calculated, may be lower.", "For the saddle of the hop in another direction, the program warned in r²SCAN+rVV10 of cancelled moments."]}, "run_times": ["r²SCAN+rVV10 relaxation of a clean slab (96 atoms): 100 s on 16 vCPUs (AMD EPYC).", "search for sites and paths on the learned potential PET-MAD-S v1.6.0 (97 atoms): 280 s on 8 vCPUs (AMD EPYC).", "r²SCAN+rVV10 single points that steer the search in the DFT code, 10 runs (97 atoms): 178 to 778 s each on 16 vCPUs (AMD EPYC, AMD EPYC 9755, Intel Xeon, Intel Xeon 6975P-C).", "search for sites and paths on the learned potential PET-OMat-S v1.0.0, corrected to the DFT points so far, 6 runs (97 atoms): 211 to 517 s each on 8 vCPUs (AMD EPYC).", "r²SCAN+rVV10 points that settle a minimum, and its search for lower states, in the DFT code, 4 runs (97 atoms): 338 to 791 s each on 16 vCPUs (AMD EPYC, AMD EPYC 9755, Intel Xeon 6975P-C).", "r²SCAN+rVV10 points that settle a saddle, and its search for lower states, in the DFT code, 2 runs (97 atoms): 934 to 1,884 s each on 16 vCPUs (AMD EPYC 9755).", "r²SCAN+rVV10 single point of a clean slab, with the search for lower states, in the DFT code (96 atoms): 75 s on 16 vCPUs (AMD EPYC).", "r²SCAN+rVV10 states of a free atom in the DFT code (1 atoms): 153 s on 8 vCPUs (AMD EPYC).", "r²SCAN+rVV10 single point of a clean slab, for its band edges, in the DFT code (96 atoms): 11 s on one H200.", "r²SCAN+rVV10 single points for the adatom's vibrations in the DFT code, 2 runs (97 atoms): 101 to 148 s each on 16 vCPUs (AMD EPYC, Intel Xeon).", "rev-vdW-DF2 relaxation of a clean slab, 2 runs (96 atoms): 28 to 140 s each on 16 vCPUs (AMD EPYC).", "rev-vdW-DF2 single point of a clean slab, with the search for lower states, in the DFT code (96 atoms): 91 s on 16 vCPUs (AMD EPYC).", "rev-vdW-DF2 states of a free atom in the DFT code (1 atoms): 146 s on 8 vCPUs (AMD EPYC).", "rev-vdW-DF2 points that settle a minimum, and its search for lower states, in the DFT code, 2 runs (97 atoms): 286 to 413 s each on 16 vCPUs (AMD EPYC 9755, Intel Xeon 6975P-C).", "rev-vdW-DF2 points that settle a saddle, and its search for lower states, in the DFT code, 2 runs (97 atoms): 438 to 1,207 s each on 16 vCPUs (AMD EPYC, Intel Xeon 6975P-C).", "PBEsol relaxation of a clean slab, 2 runs (96 atoms): 22 to 100 s each on 16 vCPUs (AMD EPYC).", "PBEsol single point of a clean slab, with the search for lower states, in the DFT code (96 atoms): 62 s on 16 vCPUs (AMD EPYC).", "PBEsol states of a free atom in the DFT code (1 atoms): 57 s on 8 vCPUs (AMD EPYC).", "PBEsol points that settle a minimum, and its search for lower states, in the DFT code, 2 runs (97 atoms): 218 to 296 s each on 16 vCPUs (Intel Xeon, Intel Xeon 6975P-C).", "PBEsol points that settle a saddle, and its search for lower states, in the DFT code, 2 runs (97 atoms): 383 to 395 s each on 16 vCPUs (AMD EPYC, AMD EPYC 9755).", "HSE06+D3(BJ) single point of a clean slab, with the search for lower states, in the DFT code (96 atoms): 38 s on one H200.", "HSE06+D3(BJ) states of a free atom in the DFT code (1 atoms): 137 s on 8 vCPUs (AMD EPYC).", "HSE06+D3(BJ) single point of a clean slab, for its band edges, in the DFT code (96 atoms): 11 s on one H200.", "HSE06+D3(BJ) single points, with the search for lower states, in the DFT code (97 atoms): 3,362 s on 32 vCPUs (AMD EPYC 9755)."]}